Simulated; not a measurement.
{"formula": "RbCdZrF7", "space_group": "Cmcm", "property": "effective masses", "method": {"name": "r²SCAN without spin–orbit coupling or phonons, as the bare bands' conductivity masses, averaged over each edge's carriers at 300 K", "program": "The DFT code and BoltzTraP2 26.3.1", "known_error": "We have no test on bands as narrow as its holes', whose masses depend strongly on the functional, and whose real carriers often hop as small polarons, while in our tests the electrons' masses of 12 semiconductors were 8% off HSE06's."}, "notes": ["A carrier's mass is the harmonic mean over directions.", "The distance to the next band is the least at one k-point, among the states within 0.1 eV of the edge.", "A density-of-states mass gives the effective density of states at 300 K, and can lie under the conductivity mass where a band isn't parabolic.", "Values are capped at 50 mₑ. A heavier mass is only rough, and the interpolation's noise can make it far too light.", "The remaining notes are on the crystal's structure and ground state.", "The gap of a halide in r²SCAN is typically 25 to 35% too narrow, by our tests."], "structure": {"cell": {"a": 6.825, "b": 11.088, "c": 8.524}, "sites": [["Rb", "4a", 0, 0, 0], ["Cd", "4c", 0, 0.3082, 0.25], ["Zr", "4c", 0, 0.6939, 0.25], ["F", "4c", 0, 0.51, 0.25], ["F", "8f", 0, 0.2948, 0.5132], ["F", "8g", 0.1775, 0.8498, 0.25], ["F", "8g", 0.2047, 0.1419, 0.25]], "relaxed_in": "r²SCAN", "starting_structure": "a calculated one from the Materials Project"}, "values": {"electron_mass_mₑ": 0.64, "electron_masses_by_direction_mₑ": {"along c": 0.63, "along a": 0.63, "along b": 0.66}, "electron_density_of_states_mass_mₑ": 0.63, "effective_density_of_conduction_states_at_300_K_per_cm3": 1.2e+19, "conduction_bottom_at": "Γ", "distance_to_the_next_conduction_band_eV": 0.57, "hole_mass_mₑ": 22, "hole_masses_by_direction_mₑ": {"along a": 14, "along b": 16, "along c": "over 50"}, "hole_density_of_states_mass_mₑ": 18, "effective_density_of_valence_states_at_300_K_per_cm3": 1.9e+21, "valence_top_at": "Γ", "distance_to_the_next_valence_band_eV": 0.0}, "ground_state": {"method": "r²SCAN", "program": "dft", "energy_above_hull_meV_per_atom": 2, "magnetic_order": "none"}, "notes_on_the_results": {"notes": ["Holes, whose edge lies at Γ: 13.7 mₑ along a, 16.4 along b and 250 along c, with a harmonic mean of 21.8. Their density-of-states mass, with all bands and valleys, is 17.8 mₑ. At the edge's own wavevector, the next band lies 0.02 eV lower. Among the states within 0.1 eV of the edge, that vertical distance falls to zero."]}, "run_times": {"this_property": ["r²SCAN single point with band energies, 5 runs (20 atoms, 36 k-points): from 9 s (bands at 37 k-points) to 46 s (bands at 320 k-points) on 16 vCPUs (AMD EPYC), summing to 99 s.", "BoltzTraP2, band interpolation and Boltzmann transport (20 atoms, 5 bands, 189 irreducible k-points): 3 s on 4 vCPUs (Intel Xeon).", "Together these used 27 vCPU-minutes."]}}